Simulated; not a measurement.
{"series": "Sc(MeCp)2* → Sc(cyclo[C(CH2)CHCHCHCH])(MeCp)* + H* (MeCp is methylcyclopentadienyl, C6H7), on the clean faces of conductors", "what_changes": "the face", "about": "These values are gathered from the members' own records, and the series may have further members that aren't given here. A pair of members is compared in the methods that have both. The methods disagree on it if two put it in opposite orders, each by more than any stated margin, and it's otherwise too close to tell if one is within that margin. Signs are counted likewise. A percentage is null where the mean size is within the margin. Agreement between methods doesn't show that they're right.", "quantities": [{"quantity": "the reaction's energy, in eV", "methods_and_checks": ["Plane-wave PAW DFT. rev-vdW-DF2 made the structures and vibrations, from starts that learned potentials proposed, and r²SCAN+rVV10, optB88-vdW and RPBE are single points on those structures. optB88-vdW is close kin to rev-vdW-DF2, so their agreement shows little, and RPBE has no dispersion, so it binds large fragments too weakly. A star marks what is adsorbed. Each fragment is alone in its cell on a clean face, where a film that grows is crowded and rough. Energies are electronic, with no zero-point energy unless they say so. Against 9 binding energies of H, O and small molecules on Ru, Rh and Ir, derived from measurements, the mean absolute error was 0.33 eV (29% of the mean size) in rev-vdW-DF2, 0.49 (43%) in r²SCAN+rVV10, 0.33 (29%) in optB88-vdW and 0.29 (25%) in RPBE. In rev-vdW-DF2, all of them were too strong. RPBE's error is mostly that of NH₃ and two alkanes, which it binds too weakly or not at all. In rev-vdW-DF2, 7 differences between them of over 0.2 eV (0.61 on average) were 25% off, and 100% had the right sign. So rev-vdW-DF2 missed our pass mark (0.2 eV and 25%, with differences under 50% off and 85% right in sign). Trends between faces are barely tested. No measured case had a halogen, a precursor or a large ligand, or was on Mo or a compound. In all 26 whole reactions that were checked against tabulated enthalpies (of metal halides, carbonyls and RuO₄), all four methods put the way from the gaseous precursor to the film too far uphill, by a mean 1.6 to 1.9 eV a molecule (47% to 57% of the mean size). Their spread doesn't show this error, and how it's shared among the steps is unknown."], "members": [{"member": "Al₃Sc(111)", "rev-vdW-DF2": 0.07, "r²SCAN+rVV10": 0.02, "optB88-vdW": 0.05, "RPBE": 0.13}, {"member": "ScSi(010)", "rev-vdW-DF2": 0.01, "r²SCAN+rVV10": -0.01, "optB88-vdW": -0.06, "RPBE": 0.23}], "agreement": {"margin": 0.05, "all methods but RPBE": {"on_each_member's_sign": {"agree": 0, "disagree": 0, "too_close_to_tell": 2}, "on_each_pair's_order": {"agree": 0, "disagree": 0, "too_close_to_tell": 1}}, "all methods": {"on_each_member's_sign": {"agree": 0, "disagree": 1, "too_close_to_tell": 1}, "on_each_pair's_order": {"agree": 0, "disagree": 1}}, "r²SCAN+rVV10 against rev-vdW-DF2": {"on_each_member's_sign": {"agree": 0, "disagree": 0, "too_close_to_tell": 2}, "on_each_pair's_order": {"agree": 0, "disagree": 0, "too_close_to_tell": 1}, "mean_difference": -0.035, "mean_absolute_difference_as_percent_of_the_mean_size": null, "mean_absolute_difference_in_changes_between_members_as_percent_of_their_mean_size": 50.0}, "optB88-vdW against rev-vdW-DF2": {"on_each_member's_sign": {"agree": 0, "disagree": 0, "too_close_to_tell": 2}, "on_each_pair's_order": {"agree": 1, "disagree": 0}, "mean_difference": -0.045, "mean_absolute_difference_as_percent_of_the_mean_size": null, "mean_absolute_difference_in_changes_between_members_as_percent_of_their_mean_size": 83.3}, "RPBE against rev-vdW-DF2": {"on_each_member's_sign": {"agree": 1, "disagree": 0, "too_close_to_tell": 1}, "on_each_pair's_order": {"agree": 0, "disagree": 1}, "mean_difference": 0.14, "mean_absolute_difference_as_percent_of_the_mean_size": null, "mean_absolute_difference_in_changes_between_members_as_percent_of_their_mean_size": 266.7}}}, {"quantity": "the barrier, as the rise from the reactants to the highest of them, the top and the products, in eV", "methods_and_checks": ["Plane-wave PAW DFT. rev-vdW-DF2 made the structures and vibrations, from starts that learned potentials proposed, and r²SCAN+rVV10, optB88-vdW and RPBE are single points on those structures. optB88-vdW is close kin to rev-vdW-DF2, so their agreement shows little, and RPBE has no dispersion, so it binds large fragments too weakly. A star marks what is adsorbed. Each fragment is alone in its cell on a clean face, where a film that grows is crowded and rough. Energies are electronic, with no zero-point energy unless they say so. Against 15 barriers of small molecules on Ru, Rh, Ir and NiAl, derived from measurements (three are those of functionals that match molecular beams, one of them RPBE), the mean absolute error was 0.41 eV (46% of the mean size) in rev-vdW-DF2, 0.50 (55%) in r²SCAN+rVV10, 0.35 (39%) in optB88-vdW and 0.16 (18%) in RPBE. On average rev-vdW-DF2 put the 7 from the gas 0.56 eV (77%) too low, the 5 splittings on the surface 0.29 eV (31%) too low and the 3 recombinations 0.28 eV (22%) too high. In rev-vdW-DF2, 29 differences between them of over 0.2 eV (0.87 on average) were 58% off, and 86% had the right sign. So rev-vdW-DF2 missed our pass mark (0.2 eV and 25%, with differences under 50% off and 85% right in sign). RPBE met it. Trends between faces are barely tested. No measured case had a halogen, a precursor or a large ligand, or was on Mo or a silicide. In all 26 whole reactions that were checked against tabulated enthalpies (of metal halides, carbonyls and RuO₄), all four methods put the way from the gaseous precursor to the film too far uphill, by a mean 1.6 to 1.9 eV a molecule (47% to 57% of the mean size). Their spread doesn't show this error, and how it's shared among the steps is unknown."], "members": [{"member": "Al₃Sc(111)", "rev-vdW-DF2": 1.24, "r²SCAN+rVV10": 1.31, "optB88-vdW": 1.23, "RPBE": 1.21}, {"member": "ScSi(010)", "rev-vdW-DF2": 1.14, "r²SCAN+rVV10": 1.19, "optB88-vdW": 1.13, "RPBE": 1.21}], "agreement": {"margin": 0.05, "all methods but RPBE": {"on_each_member's_sign": {"agree": 2, "disagree": 0}, "on_each_pair's_order": {"agree": 1, "disagree": 0}}, "all methods": {"on_each_member's_sign": {"agree": 2, "disagree": 0}, "on_each_pair's_order": {"agree": 0, "disagree": 0, "too_close_to_tell": 1}}, "r²SCAN+rVV10 against rev-vdW-DF2": {"on_each_member's_sign": {"agree": 2, "disagree": 0}, "on_each_pair's_order": {"agree": 1, "disagree": 0}, "mean_difference": 0.06, "mean_absolute_difference_as_percent_of_the_mean_size": 5.0, "mean_absolute_difference_in_changes_between_members_as_percent_of_their_mean_size": 20.0}, "optB88-vdW against rev-vdW-DF2": {"on_each_member's_sign": {"agree": 2, "disagree": 0}, "on_each_pair's_order": {"agree": 1, "disagree": 0}, "mean_difference": -0.01, "mean_absolute_difference_as_percent_of_the_mean_size": 0.8, "mean_absolute_difference_in_changes_between_members_as_percent_of_their_mean_size": 0.0}, "RPBE against rev-vdW-DF2": {"on_each_member's_sign": {"agree": 2, "disagree": 0}, "on_each_pair's_order": {"agree": 0, "disagree": 0, "too_close_to_tell": 1}, "mean_difference": 0.02, "mean_absolute_difference_as_percent_of_the_mean_size": 4.2, "mean_absolute_difference_in_changes_between_members_as_percent_of_their_mean_size": 100.0}}}]}